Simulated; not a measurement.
{"formula": "LaH2Br", "space_group": "R-3m", "property": "spin–orbit splittings at the band edges", "method": {"name": "r²SCAN with spin–orbit coupling", "program": "dft", "known_error": "In our tests on 11 semiconductors with no atom heavier than tellurium, r²SCAN's split-off energies were typically 5% under the measured ones (in Carrier and Wei, arXiv:cond-mat/0403409), while its gaps are usually too narrow, and its spin splittings have had only one test against measurement (Sakano et al., arXiv:1205.3005)."}, "notes": ["The bands, and so the gap, were made self-consistent with spin–orbit coupling, with no atom moved.", "The crystal has an inversion, which with time reversal keeps every level twofold, so no band's spins are split.", "Coordinates of k are in the reciprocal axes of the conventional cell.", "The remaining notes are on the crystal's structure and ground state.", "The gap in r²SCAN+rVV10 is typically 20 to 30% too narrow, by our tests."], "values": {"r²SCAN_gap_without_the_coupling_eV": 2.66, "r²SCAN_gap_with_the_coupling_eV": 2.66, "valence_top_at": "zone-boundary point k = (0, 0, 1.5)", "conduction_bottom_at": "near k = (0.32, 0.34, 1.07)", "valence_spin_splitting_meV": 0, "valence_spin_splitting_coefficient_α_eV_Å": 0, "conduction_spin_splitting_meV": 0, "conduction_spin_splitting_coefficient_α_eV_Å": 0}, "structure": {"cell": {"a": 4.034, "c": 31.634}, "sites": [["La", "6c", 0, 0, 0.1118], ["H", "6c", 0, 0, 0.1882], ["H", "6c", 0, 0, 0.4526], ["Br", "6c", 0, 0, 0.2843]], "relaxed_in": "r²SCAN+rVV10", "starting_structure": "a calculated one, made by putting other elements into a structure from the Materials Project or the Crystallography Open Database and relaxing it with the learned potential PET-OMat"}, "ground_state": {"method": "r²SCAN+rVV10", "program": "dft", "energy_above_hull_meV_per_atom": 0, "magnetic_order": "none"}, "notes_on_the_results": {"notes": ["Without the coupling, neither edge is a threefold level that lies clear of the other bands, so no split-off energy is given."]}, "run_times": {"this_property": ["r²SCAN single point, 2 runs (8 atoms): 5 s (100 k-points) and 6 s (338 k-points) on 4 vCPUs (Intel Xeon).", "r²SCAN single point with band energies, 2 runs (8 atoms, 100 k-points): 4 s (bands at 20 k-points) and 11 s (bands at 60 k-points) on 4 vCPUs (Intel Xeon).", "r²SCAN+SOC single point with band energies (8 atoms, 100 k-points, with a search for the band edges over many further k-points): 12 s on 16 vCPUs (Intel Xeon).", "Together these used 4.9 vCPU-minutes."]}}